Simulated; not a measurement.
{"material": "A free film of rutile (P4₂/mnm) GeO2 with (110) faces, 4 layers of cations thick, in a 2×1 cell, at its crystal's own lattice, with 2 × (NH3 taken up) on each face of the cell", "series": ["A free film of a compound in the phase rutile (P4₂/mnm) with (110) faces, 4 layers of cations thick, in a 2×1 cell, at its crystal's own lattice, with 2 × (NH3 taken up) on each face of the cell. What changes is the compound.", "A free film of rutile (P4₂/mnm) GeO2 with (110) faces, 4 layers of cations thick, in a 2×1 cell, at its crystal's own lattice, with both faces ended alike. What changes is the ending.", "A free film of rutile (P4₂/mnm) GeO2 with (110) faces, 4 layers of cations thick, in a 2×1 cell, at its crystal's own lattice, with n × (NH3 taken up) on each face of the cell. What changes is the number n."], "method": "Plane-wave PAW DFT in VASP 6.6.1, with static nuclei and a 600 eV cutoff, on a neutral periodic film of Ge16O32H12N4 with 14 Å of vacuum and a dipole correction. It was cut from the crystal's r²SCAN+rVV10 structure (indexed on a cell of 4.404, 4.404 and 2.875 Å at 90.0°, 90.0° and 90.0°), with a face of 5.749 × 6.228 Å at 90.0°. Energies are on a 3×3 k-mesh. Levels are on a 3×4 one with Γ, which can miss a band's edge, and so are HSE06's energies, as differences from r²SCAN+rVV10's. One-shot HSE06 is HSE06's energy and levels on r²SCAN+rVV10's orbitals, without self-consistency. There is no vibrational energy, substrate or electrode. The learned potential PET-MAD, with an electrostatic term of ours, relaxed 614 arrangements of a face on 1 cut of the crystal, with the inside held, and then 37 whole films. It also relaxed 9 starts made from the forms that like films take at another thickness or strain, in a smaller cell or in a like compound. With steps from PET-MAD, r²SCAN+rVV10 relaxed 3 structures, and this is the lowest that keeps the phase. The others ended +0.11 and +0.21 eV from it. No larger cell was searched, and no other phase unless this film or a like one fell into it. Its cations were cut only as they can be in the face's smallest cell. Every atom was free, with no symmetry. The other functionals' values are single points on that structure and on its crystal's. By our own marks, a film keeps its phase if at most a twentieth of its middle layers' bonds break, as few are new, and as vectors they lie within 0.35 Å of the crystal's on average. A bond that moves by over 1.2 Å counts as broken.", "known_errors": ["r²SCAN+rVV10's adsorption energies of water, with no vibrations, against 10 heats measured on oxides' powders: 39% off on average (our mark is 25%), and 10 are too large in size; the changes between them are 59% off (mark 50%), and 26 of 33 go the right way. This missed our marks.", "r²SCAN+rVV10's adsorption energies of water and ammonia, with no vibrations, against 6 from thermal desorption off single faces of TiO2 and MgO: 24% off on average (our mark is 25%), and 5 are too large in size; the changes between them are 40% off (mark 50%), and 6 of 6 go the right way. This met our marks.", "r²SCAN+rVV10's surface energies with water, against 7 measured on powders: 62% off on average (our mark is 25%), and 0 are too large in size; the changes between them are 92% off (mark 50%), and 13 of 17 go the right way. This missed our marks.", "The crystals' ionisation energies in HSE06, one-shot or self-consistent, against 9 from photoemission on oxides and GaN: 7% off on average (our mark is 10%), and 3 are too large in size; the changes between them are 71% off (mark 50%), and 24 of 27 go the right way. This missed our marks.", "A search with twice the effort, from another seed, found a lower form, by over 0.02 J/m², in 3 of 34 films with an ending or moved ions that keep their phase. The largest gain was 0.09 J/m², or 8% of their mean surface energy.", "The records give the forms so found, but a film with no such start may have missed as much.", "With hydrogen on the faces, the levels depend on which of several nearly tied arrangements is lowest. In 33 of our first 94 watered films with several forms, those within 0.1 eV of each other differed by over 0.5 eV in the vacuum's step, and by up to 1.9 eV, or 30% of an ionisation energy.", "In PBEsol, Quantum ESPRESSO's energies for each area differ from VASP's by 1.1% on average, in 82 of our bare films.", "On average over the 15 of our bare GeO2 films that had both, one-shot HSE06 differs from self-consistent HSE06 by 0.5% in the energy for each area, +0.01 eV (+0.1%) in the ionisation energy and -0.02 eV (-0.6%) in the gap."], "thickness_at_the_crystal's_density_nm": 1.25, "r²SCAN+rVV10_phase": "Of the 60 bonds that its middle has as cut, it has broken 0, and it has made 0 new. As vectors they lie 0.01 Å from the crystal's. The coordination there is 6.0. So it keeps its phase.", "energies": {"about": "The film's energy over that of its crystal and the gases, for the area of its two faces, so it's their mean. The cell takes up 4 NH3, as free molecules at 0 K.", "surface_energy_J_per_m2": {"r²SCAN+rVV10": -0.008, "r²SCAN": -0.073, "PBEsol": -0.215, "LDA": -0.403, "one-shot HSE06": -0.076}, "the_compound's_usual_phase": "rutile (P4₂/mnm)", "the_film's_energy_over_that_phase's_crystal_and_the_gases_meV_per_cation": {"r²SCAN+rVV10": -2.3, "r²SCAN": -20.5, "PBEsol": -60.0, "LDA": -112.5, "one-shot HSE06": -21.2}, "coverage": "5.59 × (NH3 taken up) per nm²", "energy_of_the_change_from_the_bare_film_eV": {"for": "each (NH3 taken up)", "r²SCAN+rVV10": -1.599, "r²SCAN": -1.375, "PBEsol": -1.356, "LDA": -1.876, "one-shot HSE06": -1.232, "methods_agree_on_the_sign": "yes"}}, "r²SCAN+rVV10_stress": {"about": "The film's stress beyond its crystal's, as the mean of its two faces. It's positive where a face would shrink, and x is along the cell's first axis.", "surface_stress_N_per_m": {"xx": -2.51, "yy": -0.37, "xy": 0.0}}, "levels_eV": {"the_top's_vacuum_over_the_bottom's": {"r²SCAN+rVV10": 0.0, "r²SCAN": 0.0, "PBEsol": 0.0, "LDA": 0.0}, "about_the_edges": "Against the vacuum beside each face. The film's own edges are its last filled and first empty levels, wherever in the film they lie. The crystal's edges are those of the bulk, placed by the mean potential at the middle layers' cations, so they leave out surface states and confinement.", "the_film's_own_edges": {"r²SCAN+rVV10": {"top": {"ionisation_energy": 6.02, "electron_affinity": 2.93}, "bottom": {"ionisation_energy": 6.02, "electron_affinity": 2.93}, "gap": 3.08}, "one-shot HSE06": {"top": {"ionisation_energy": 6.92, "electron_affinity": 2.62}, "bottom": {"ionisation_energy": 6.92, "electron_affinity": 2.62}, "gap": 4.3}}, "the_crystal's_edges": {"r²SCAN+rVV10": {"top": {"ionisation_energy": 5.86, "electron_affinity": 3.4}, "bottom": {"ionisation_energy": 5.86, "electron_affinity": 3.4}, "gap": 2.46}, "one-shot HSE06": {"top": {"ionisation_energy": 6.77, "electron_affinity": 3.09}, "bottom": {"ionisation_energy": 6.77, "electron_affinity": 3.09}, "gap": 3.68}}, "change_in_the_crystal's_ionisation_energy_from_the_bare_film_as_the_faces'_mean": {"r²SCAN+rVV10": -2.68, "one-shot HSE06": -2.66, "methods_agree_on_the_sign": "yes"}}, "r²SCAN+rVV10_structure": {"about": "Coordinations are Hoppe's effective ones, with their weighted bond lengths. An anion's charge is Bader's, with its hydrogens'. A face's anions are those down to 1.2 Å under its outer layer of cations.", "space_group_within_0.05_A": "Pma2", "its_cut_leaves_two_like_faces": true, "the_crystal": {"coordination": 6.0, "bond_A": 1.887, "bader_charge_e": 2.6, "anions": ["8 O on 3 cations at 1.89 Å, -1.30 e"]}, "layers_of_cations_from_the_top": {"coordination": [6.0, 6.0, 6.0, 6.0], "bond_A": [1.898, 1.887, 1.887, 1.898], "bader_charge_e": [2.54, 2.59, 2.59, 2.54]}, "spacings_between_them_A": [3.116, 3.112, 3.116], "their_changes_from_the_crystal's_percent": [0.1, -0.1, 0.1], "each_face's_anions_and_any_foreign_ones_inside": {"top": ["2 NH2 on 2 cations at 1.96 Å, -0.48 e", "4 O on 3 cations at 1.89 Å, -1.31 e", "2 OH on 1 cation at 1.86 Å, -0.68 e"], "bottom": ["2 NH2 on 2 cations at 1.96 Å, -0.48 e", "4 O on 3 cations at 1.89 Å, -1.31 e", "2 OH on 1 cation at 1.86 Å, -0.68 e"]}, "cell_A": [[5.749, 0.0, 0.0], [0.0, 6.228, 0.0], [0.0, 0.0, 27.7]], "fractional_positions": {"H": "0.1502 0.4994 0.7481; 0.6502 0.4994 0.7481; 0.4926 0.1350 0.7366; 0.9926 0.1350 0.7366; 0.9926 0.8626 0.7364; 0.4926 0.8626 0.7364; 0.4925 0.6354 0.2636; 0.9925 0.6354 0.2636; 0.9925 0.3630 0.2635; 0.4925 0.3630 0.2635; 0.6500 0.9983 0.2519; 0.1500 0.9983 0.2519", "O": "0.9899 0.4997 0.7370; 0.4898 0.4997 0.7370; 0.7461 0.3030 0.6683; 0.2461 0.3030 0.6683; 0.7461 0.6956 0.6682; 0.2461 0.6956 0.6682; 0.9958 0.9994 0.6244; 0.4958 0.9994 0.6244; 0.9960 0.4992 0.6004; 0.4960 0.4992 0.6004; 0.2460 0.8051 0.5560; 0.7460 0.8051 0.5560; 0.2460 0.1936 0.5560; 0.7461 0.1936 0.5560; 0.9960 0.4994 0.5129; 0.4960 0.4994 0.5129; 0.9960 0.9992 0.4871; 0.4960 0.9992 0.4871; 0.7460 0.3051 0.4440; 0.2460 0.3051 0.4440; 0.7460 0.6936 0.4440; 0.2460 0.6936 0.4440; 0.4959 0.9994 0.3996; 0.9959 0.9994 0.3996; 0.4957 0.4988 0.3756; 0.9957 0.4988 0.3756; 0.7460 0.8026 0.3319; 0.2460 0.8026 0.3319; 0.7460 0.1952 0.3317; 0.2460 0.1952 0.3317; 0.4897 0.9981 0.2630; 0.9897 0.9981 0.2630", "N": "0.9947 0.9990 0.7160; 0.4947 0.9990 0.7160; 0.9945 0.4991 0.2841; 0.4945 0.4991 0.2841", "Ge": "0.9958 0.4993 0.6697; 0.4958 0.4993 0.6697; 0.7454 0.9993 0.6676; 0.2454 0.9993 0.6676; 0.2460 0.4993 0.5568; 0.7460 0.4993 0.5568; 0.9961 0.9994 0.5556; 0.4961 0.9994 0.5556; 0.4961 0.4994 0.4444; 0.9961 0.4994 0.4444; 0.2460 0.9994 0.4433; 0.7460 0.9994 0.4433; 0.7453 0.4989 0.3324; 0.2453 0.4989 0.3324; 0.9957 0.9989 0.3303; 0.4957 0.9989 0.3303"}}, "run_times": ["a crystal's r²SCAN+rVV10 relaxation in VASP, with steps from PET-MAD (6 atoms): 347 s on 16 vCPUs (AMD EPYC).", "a search of the faces with the learned potential PET-MAD, 5 runs (24 to 64 atoms): 70 to 357 s each on 16 vCPUs (Intel Xeon).", "a film's r²SCAN+rVV10 relaxation in VASP, with steps from PET-MAD (24 atoms): 463 s on 16 vCPUs (AMD EPYC).", "a film's r²SCAN+rVV10 relaxation in VASP, with steps from PET-MAD, 5 runs (64 atoms): 1,014 to 2,251 s each on 32 vCPUs (AMD EPYC, Intel Xeon).", "relaxations with the learned potential PET-MAD, 2 runs (64 atoms): 40 to 48 s each on 8 vCPUs (AMD EPYC, Intel Xeon).", "a film's single points in VASP, in r²SCAN+rVV10, r²SCAN, PBEsol and the LDA, with Bader's charges by critic2 (64 atoms): 1,422 s on 32 vCPUs (AMD EPYC).", "a film's one-shot HSE06 single point in VASP, after one in r²SCAN+rVV10 (64 atoms): 1,216 s on 32 vCPUs (AMD EPYC).", "a crystal's single points in VASP, in r²SCAN+rVV10, r²SCAN, PBEsol and the LDA, with Bader's charges by critic2, 2 runs (6 to 12 atoms): 170 to 456 s each on 8 vCPUs (AMD EPYC, Intel Xeon).", "a crystal's one-shot HSE06 single point in VASP, after one in r²SCAN+rVV10, 3 runs (6 to 12 atoms): 287 to 627 s each on 16 vCPUs (AMD EPYC, Intel Xeon).", "a crystal's single points in VASP, in r²SCAN+rVV10, r²SCAN, PBEsol and the LDA, with Bader's charges by critic2 (6 atoms): 267 s on 16 vCPUs (AMD EPYC).", "a film's single points in VASP, in r²SCAN+rVV10, r²SCAN, PBEsol and the LDA, with Bader's charges by critic2 (24 atoms): 715 s on 16 vCPUs (Intel Xeon).", "a film's one-shot HSE06 single point in VASP, after one in r²SCAN+rVV10 (24 atoms): 902 s on 16 vCPUs (AMD EPYC).", "a molecule's r²SCAN+rVV10 relaxation in VASP, and its single points in the other functionals (4 atoms): 344 s on 16 vCPUs (Intel Xeon)."]}